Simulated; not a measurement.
{"formula": "ZrTiCu2Ge4", "space_group": "P4mm", "property": "plasma frequency and Fermi velocity", "method": {"name": "r²SCAN", "program": "The DFT code and BoltzTraP2 26.3.1", "known_error": "In our tests on 28 metals, its plasma frequencies missed the measured ones by 13% in the median and were mostly too high, most of all in the magnets Fe and FeSn, at 1.7 and 2.6 times the measured."}, "notes": ["BoltzTraP2 interpolated the bands from 1001 irreducible k-points. The sums over the Fermi surface are at 300 K, without spin–orbit coupling. The plasma frequency is Drude's, unscreened. All electrons are taken to have one mean free path λ, which isn't calculated. Correlations that make electrons heavier are left out."], "values": {"plasma_frequency_eV": 4.09, "rms_fermi_velocity_1e5_m_per_s": 4.72, "resistivity_times_mean_free_path_1e-16_ohm_m2": 14.9, "lowest_plasma_frequency_eV": 3.35, "highest_plasma_frequency_eV": 4.42, "resistivity_times_mean_free_path_along_best_axis_1e-16_ohm_m2": 13.1, "resistivity_times_mean_free_path_along_worst_axis_1e-16_ohm_m2": 20.6}, "structure": {"cell": {"a": 3.734, "c": 8.998}, "sites": [["Zr", "1a", 0, 0, 0], ["Ti", "1b", 0.5, 0.5, 0.4717], ["Cu", "2c", 0.5, 0, 0.7254], ["Ge", "1a", 0, 0, 0.5476], ["Ge", "1b", 0.5, 0.5, 0.9034], ["Ge", "2c", 0.5, 0, 0.245]], "relaxed_in": "r²SCAN", "starting_structure": "a calculated one from the Open Quantum Materials Database"}, "ground_state": {"method": "r²SCAN", "program": "dft", "energy_above_hull_meV_per_atom": 15, "magnetic_order": "none"}, "notes_on_the_results": {"notes": ["The plasma frequency is 4.42 eV in the ab plane and 3.35 along c, with a root mean square of 4.09. On their own k-mesh, these sums have 0.45 states per eV and atom at the Fermi level.", "The resistivity times λ is 13.1 × 10⁻¹⁶ Ω m² in the ab plane and 20.6 along c, with a harmonic mean of 14.9."]}, "run_times": {"this_property": ["r²SCAN single point with band energies, 2 runs (8 atoms, 384 k-points): 26 s (bands at 72 k-points) and 36 s (bands at 165 k-points) on 4 vCPUs (AMD EPYC).", "r²SCAN single point with band energies, 5 runs (8 atoms, 384 k-points): from 13 s (bands at 400 k-points) to 21 s (bands at 320 k-points) on 16 vCPUs (AMD EPYC), summing to 92 s.", "BoltzTraP2, band interpolation and Boltzmann transport, 4 runs (8 atoms, 4 bands): from 3 s (72 irreducible k-points) to 9 s (1,001 irreducible k-points) on 4 vCPUs (AMD EPYC), summing to 20 s.", "Together these used 30 vCPU-minutes."]}}